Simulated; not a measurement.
{"formula": "Au2Zn2Sn", "space_group": "P4/mbm", "property": "plasma frequency and Fermi velocity", "method": {"name": "r²SCAN", "program": "The DFT code and BoltzTraP2 26.3.1", "known_error": "In our tests on 28 metals, its plasma frequencies missed the measured ones by 13% in the median and were mostly too high, most of all in the magnets Fe and FeSn, at 1.7 and 2.6 times the measured."}, "notes": ["BoltzTraP2 interpolated the bands from 1920 irreducible k-points. The sums over the Fermi surface are at 300 K, without spin–orbit coupling. The plasma frequency is Drude's, unscreened. All electrons are taken to have one mean free path λ, which isn't calculated. Correlations that make electrons heavier are left out."], "values": {"plasma_frequency_eV": 7.26, "rms_fermi_velocity_1e5_m_per_s": 10.0, "resistivity_times_mean_free_path_1e-16_ohm_m2": 10.0, "lowest_plasma_frequency_eV": 7.16, "highest_plasma_frequency_eV": 7.46, "resistivity_times_mean_free_path_along_best_axis_1e-16_ohm_m2": 8.93, "resistivity_times_mean_free_path_along_worst_axis_1e-16_ohm_m2": 10.7}, "structure": {"cell": {"a": 7.878, "c": 2.916}, "sites": [["Au", "4g", 0.1699, 0.6699, 0], ["Zn", "4h", 0.3745, 0.8745, 0.5], ["Sn", "2a", 0, 0, 0]], "relaxed_in": "r²SCAN", "starting_structure": "a calculated one from the Alexandria database"}, "ground_state": {"method": "r²SCAN", "program": "dft", "energy_above_hull_meV_per_atom": 81, "magnetic_order": "none"}, "notes_on_the_results": {"notes": ["The plasma frequency is 7.16 eV in the ab plane and 7.46 along c, with a root mean square of 7.26. On their own k-mesh, these sums have 0.36 states per eV and atom at the Fermi level.", "The resistivity times λ is 10.7 × 10⁻¹⁶ Ω m² in the ab plane and 8.93 along c, with a harmonic mean of 10.0."]}, "run_times": {"this_property": ["r²SCAN single point with band energies (10 atoms, 252 k-points, bands at 54 k-points): 17 s on 4 vCPUs (Intel Xeon).", "r²SCAN single point with band energies, 9 runs (10 atoms, 252 k-points): from 7 s (bands at 126 k-points) to 29 s (bands at 320 k-points) on 16 vCPUs, summing to 2.4 min.", "BoltzTraP2, band interpolation and Boltzmann transport, 5 runs (10 atoms, 5 bands): from 9 s (54 irreducible k-points) to 30 s (1,920 irreducible k-points) on 4 vCPUs (AMD EPYC), summing to 70 s.", "Together these used 45 vCPU-minutes."]}}